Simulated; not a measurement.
{"formula": "CsPbCl3", "space_group": "Pm-3m", "property": "a first look at the mean thermal expansion and, from orthorhombic up, each axis's", "method": {"name": "quasi-harmonic phonons in a learned potential, starting from the crystal as relaxed in r²SCAN+rVV10", "program": "the learned potential PET-OMAD", "settings": {"potential": "PET-OMAD"}, "in_general": "The potential, not DFT, relaxes the crystal, whose phonons are calculated with it pulled and pushed. Grüneisen's relation gives the expansion, at the volume of 0 K. A potential's phonons can change erratically with strain. Which axis expands most is often wrong. The potential gives the forces and stresses. Our own scripts relax the crystal and take its compliance and force constants by finite differences, phonopy interpolates those, and the scripts sum over the modes."}, "caution": "Some of these results are doubtful; see the notes after them.", "values": {"mean_linear_thermal_expansion_at_300_K_by_a_learned_potential_in_10⁻⁶/K": null, "mean_linear_thermal_expansion_from_300_to_1000_K_by_a_learned_potential_in_10⁻⁶/K": null, "mean_Grüneisen_parameter_at_300_K_by_a_learned_potential": null, "thermal_pressure_coefficient_at_300_K_by_a_learned_potential_in_MPa/K": null, "Reuss_bulk_modulus_at_300_K_by_a_learned_potential_in_GPa": null, "heat_capacity_at_constant_pressure_at_300_K_by_a_learned_potential_in_J/(K·mol_of_atoms)": null, "thermal_expansion_along_a_at_300_K_by_a_learned_potential_in_10⁻⁶/K": null, "thermal_expansion_along_b_at_300_K_by_a_learned_potential_in_10⁻⁶/K": null, "thermal_expansion_along_c_at_300_K_by_a_learned_potential_in_10⁻⁶/K": null}, "structure": {"cell": {"a": 5.627}, "sites": [["Cs", "1a", 0, 0, 0], ["Pb", "1b", 0.5, 0.5, 0.5], ["Cl", "3c", 0, 0.5, 0.5]], "relaxed_in": "r²SCAN+rVV10", "starting_structure": "a calculated one from the Materials Project"}, "notes_on_the_results": {"notes": ["Thermal expansion, quasi-harmonic to first order, in the learned potential PET-OMAD, which learned PBEsol: not settled, since on a structure that the potential relaxed and DFT didn't, the crystal's phonons, averaged over its pulls and pushes, have an imaginary mode of 48i cm⁻¹ at q = (0.47, 0.47, 0.47), which has 100% of its kinetic energy on Cl. It may be unstable, or turn so under a slight strain, but a potential can also invent such a mode. Here q is in the reciprocal axes of the conventional cell."]}, "run_times": {"this_calculation": ["The learned potential PET-OMAD, relaxation (5 atoms): 9 s on 4 vCPUs (AMD EPYC).", "The learned potential PET-OMAD, relaxation, and quasi-harmonic phonons in supercells (5-atom unit cell): 33 s on 4 vCPUs (AMD EPYC).", "Together these used 2.8 vCPU-minutes."]}}